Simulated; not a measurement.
{"formula": "K2SrNpO4", "space_group": "P2/m", "property": "magnetic ordering temperature, exchange couplings and magnons", "method": {"name": "r²SCAN+U (U = 1 eV on Np) fit to collinear orders' energies, with a classical Monte Carlo", "program": "The DFT code and UppASD 6.0.2", "known_error": "Our tests had too few crystals with such spins to give its error."}, "notes": ["These values belong to the calculated collinear order, which may well not be the real one, and another order would have others.", "The couplings are from the energies of collinear orders, with the relaxed crystal held. 20 runs were made, in cells of up to 32 atoms. The k-meshes have 24 to 48 points.", "The Curie–Weiss temperature is much rougher than an ordering temperature, and can have the wrong sign where couplings compete.", "With the same couplings, quantum spins S would have mean-field and Curie–Weiss temperatures (S + 1)/S times as large as these classical ones.", "With a U the couplings and magnons may still be too strong. Classical spins order too low, which can hide that in the temperature.", "The remaining notes are on the crystal's structure and ground state.", "The ground state's moments on neptunium are the spins alone, without the orbital moments that spin–orbit coupling brings. The real moments on neptunium, and their order, may be quite different, or they may vanish.", "With spin–orbit coupling a gap in r²SCAN+U is usually too narrow, so it needn't be nearer the real one than the gap without.", "r²SCAN+U can choose the wrong magnetic order, or give one to a crystal that really has none."], "caution": "Some of these results are doubtful; see the notes after them.", "values": {"curie_temperature_K": null}, "structure": {"cell": {"a": 6.287, "b": 3.613, "c": 6.544, "beta": 108.81}, "sites": [["K", "1a", 0, 0, 0], ["K", "1e", 0.5, 0.5, 0], ["Sr", "1f", 0, 0.5, 0.5], ["Np", "1g", 0.5, 0, 0.5], ["O", "2m", 0.2683, 0, 0.689], ["O", "2n", 0.2895, 0.5, 0.3063]], "relaxed_in": "r²SCAN+U (U = 1 eV on Np)", "starting_structure": "a calculated one from the Alexandria database"}, "ground_state": {"method": "r²SCAN+U", "program": "dft", "energy_above_hull_meV_per_atom": 2, "magnetic_order": "ferromagnetic", "kind_of_order_is_decided_in_this_method": false}, "notes_on_the_results": {"notes": ["Because of the f moments of Np, none of the figures below is given as a value.", "They are fitted to E = −Σ J e·e over pairs of unit vectors, so a positive J favours parallel spins. There are 7 couplings, out to 7.5 Å, which take in those of longer bonds. Of the couplings, 2 are too small to tell from none, and taken as none. The fit misses the energies by 0.00 meV per spin, where those energies span 1.3 meV per spin. The spins are Np 3.0 μB, by the orders' net moments. Spin–orbit coupling is left out, and the functional describes the f moments of Np badly, so what follows may be far from the truth. One of the orders lies 0.08 meV per spin below the calculated order.", "The chief couplings in meV, each with the first atom's number of such neighbours: Np–Np +0.61 (2 at 3.61 Å), −0.02 (2 at 6.29 Å), 0.00 (4 at 7.25 Å), −0.01 (2 at 7.47 Å), 0.00 (4 at 7.47 Å).", "All of one atom's couplings add up to: Np +1.17 meV.", "Cooled in UppASD, the model ends in another collinear order, 0.07 meV per spin below this order. That gain is 11.2% of the cooled state's energy. In that state the Np–Np pairs at 6.29 Å that are parallel in this order have a mean cosine of −1.00, and the Np–Np pairs at 7.25 Å that are parallel in this order have a mean cosine of −1.00.", "In a classical Monte Carlo (UppASD) the cooled state orders at 1.7 K, against 5.1 K in mean field. That state isn't the collinear order that was calculated. The Curie–Weiss temperature is +4.5 K for these classical spins.", "The remaining notes are on the crystal's structure and ground state.", "The magnetic order is undecided, since the lowest states are too close to rank with confidence.", "The gap depends on the order: in r²SCAN+U and on the same k-points, another state, with opposed spins and no net moment, has a gap that is 0.16 eV wider."]}, "run_times": {"this_property": ["r²SCAN+U single point, 14 runs (16 atoms, spin-polarised): from 43 s (30 k-points) to 83 s (48 k-points) on 4 vCPUs (Intel Xeon), summing to 15 min.", "r²SCAN+U single point, 6 runs (32 atoms, 24 k-points, spin-polarised): 13 to 43 s each on 16 vCPUs, summing to 2.7 min.", "UppASD, classical Heisenberg Monte Carlo temperature scan with the model's ground state (1 spin and 7 couplings per cell, supercells of some thousands of spins): 23 s on 16 vCPUs (AMD EPYC).", "Together these used 1.8 vCPU-hours."]}}